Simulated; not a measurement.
{"formula": "Cu2InGaSe4", "space_group": "I-42m", "property": "spin–orbit splittings at the band edges", "method": {"name": "r²SCAN with spin–orbit coupling", "program": "dft", "known_error": "In our tests on 11 semiconductors with no atom heavier than tellurium, r²SCAN's split-off energies were typically 5% under the measured ones (in Carrier and Wei, arXiv:cond-mat/0403409), while its gaps are usually too narrow, and its spin splittings have had only one test against measurement (Sakano et al., arXiv:1205.3005)."}, "notes": ["The bands, and so the gap, were made self-consistent with spin–orbit coupling, with no atom moved.", "The remaining notes are on the crystal's structure and ground state.", "r²SCAN puts Cu's and Ag's filled d levels too high, so such a compound's gap is typically 0.6 to 1.1 eV too narrow, and can close."], "caution": "Some of these results are doubtful; see the notes after them.", "structure": {"cell": {"a": 5.708, "c": 11.356}, "sites": [["Cu", "4d", 0, 0.5, 0.25], ["In", "2a", 0, 0, 0], ["Ga", "2b", 0, 0, 0.5], ["Se", "8i", 0.2359, 0.2359, 0.3658]], "relaxed_in": "r²SCAN", "starting_structure": "a calculated one from the Alexandria database"}, "values": {"r²SCAN_gap_without_the_coupling_eV": 0.11, "r²SCAN_gap_with_the_coupling_eV": 0.08, "valence_top_at": "Γ", "conduction_bottom_at": "Γ", "valence_spin_splitting_meV": 8, "valence_spin_splitting_coefficient_α_eV_Å": 1.0, "conduction_spin_splitting_meV": 7, "conduction_spin_splitting_coefficient_α_eV_Å": 1.1}, "ground_state": {"method": "r²SCAN", "program": "dft", "energy_above_hull_meV_per_atom": 5, "magnetic_order": "none"}, "notes_on_the_results": {"notes": ["r²SCAN's gap with the coupling, 0.08 eV, is well under HSE06's with spin–orbit coupling, 0.75, which can make the spin splittings many times too large.", "Without the coupling, the valence edge at Γ has three levels within 96 meV. With it, the second pair of levels there lies 35 meV lower than the first, and the third 172 meV lower. The closest fit to one threefold level has a split-off energy of 125 meV. That doesn't count as a value, since the coupling may have carried them past the other edge.", "Without the coupling, the conduction edge isn't a threefold level that lies clear of the other bands, so it gets no split-off energy.", "Spins at the valence edge: the band's two branches lie 8.1 meV apart. The edge lies 0.004 Å⁻¹ from Γ, where time reversal makes them meet, and 2.5 meV higher than the band there. Near Γ they part by 2αk, with a linear coefficient α of 1.00 eV Å across [0 0 1] and next to nothing along it. The two branches carry next to no spin. What they have is about 2% of a full spin, and its share on one axis, 50%, doesn't count.", "Spins at the conduction edge: the band's two branches lie 7.2 meV apart. The edge lies 0.003 Å⁻¹ from Γ, where time reversal makes them meet, and 1.8 meV lower than the band there. Near Γ they part by 2αk, with a linear coefficient α of 1.11 eV Å across [0 0 1] and next to nothing along it. The spins turn the opposite way to k as k goes round the point, in Dresselhaus's pattern. Their component along any one axis makes up at most 50% of their squared length, with each direction of k weighted by its splitting squared. By the same measure, Rashba's pattern makes up 0%."]}, "run_times": {"this_property": ["r²SCAN+SOC single point with band energies (8 atoms, 75 k-points, with a search for the band edges over many further k-points): 42 s on 16 vCPUs (AMD EPYC)."]}}